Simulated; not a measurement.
{"formula": "InGaSe2", "space_group": "I4/mcm", "property": "plasma frequency and Fermi velocity", "method": {"name": "r²SCAN+rVV10", "program": "The DFT code and BoltzTraP2 26.3.1", "known_error": "In our tests on 28 metals, its plasma frequencies missed the measured ones by 13% in the median and were mostly too high, most of all in the magnets Fe and FeSn, at 1.7 and 2.6 times the measured."}, "notes": ["BoltzTraP2 interpolated the bands from 265 irreducible k-points. The sums over the Fermi surface are at 300 K, without spin–orbit coupling. The plasma frequency is Drude's, unscreened. All electrons are taken to have one mean free path λ, which isn't calculated. Correlations that make electrons heavier are left out."], "caution": "The crystal's structure or ground state is in some doubt; see the notes after the results.", "values": {"plasma_frequency_eV": 1.69, "rms_fermi_velocity_1e5_m_per_s": 6.23, "resistivity_times_mean_free_path_1e-16_ohm_m2": 119, "lowest_plasma_frequency_eV": 1.35, "highest_plasma_frequency_eV": 2.21, "resistivity_times_mean_free_path_along_best_axis_1e-16_ohm_m2": 89.1, "resistivity_times_mean_free_path_along_worst_axis_1e-16_ohm_m2": 144}, "structure": {"cell": {"a": 8.15, "c": 6.045}, "sites": [["In", "4c", 0, 0, 0], ["Ga", "4b", 0, 0.5, 0.25], ["Se", "8h", 0.1629, 0.6629, 0]], "relaxed_in": "r²SCAN+rVV10", "starting_structure": "a calculated one from the Materials Project"}, "ground_state": {"method": "r²SCAN+rVV10", "program": "dft", "energy_above_hull_meV_per_atom": 38, "magnetic_order": "none"}, "notes_on_the_results": {"notes": ["The plasma frequency is 1.35 eV in the ab plane and 2.21 along c, with a root mean square of 1.69. On their own k-mesh, these sums have 0.070 states per eV and atom at the Fermi level.", "The resistivity times λ is 144 × 10⁻¹⁶ Ω m² in the ab plane and 89.1 along c, with a harmonic mean of 119.", "The remaining notes are on the crystal's structure and ground state.", "The crystal's relaxation began in space group P4/ncc with 16 atoms in the primitive cell, and ended within 0.03 Å of the higher symmetry of space group I4/mcm.", "Learned potentials relaxed some other structures of this formula and put them higher, and DFT didn't calculate them, so one may still be lower."]}, "run_times": {"this_property": ["r²SCAN+rVV10 single point with band energies (8 atoms, 256 k-points, bands at 46 k-points): 21 s on 4 vCPUs (Intel Xeon).", "r²SCAN+rVV10 single point with band energies, 4 runs (8 atoms, 256 k-points): from 10 s (bands at 126 k-points) to 32 s (bands at 320 k-points) on 16 vCPUs, summing to 71 s.", "BoltzTraP2, band interpolation and Boltzmann transport, 3 runs (8 atoms, 2 bands): from 2 s (46 irreducible k-points) to 3 s (265 irreducible k-points) on 4 vCPUs (AMD EPYC), summing to 7 s.", "Together these used 21 vCPU-minutes."]}}